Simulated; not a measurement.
{"formula": "FeAsO2Cl", "space_group": "P2_1/m", "property": "refractive index and optical absorption", "method": {"name": "r²SCAN+U by independent particles, moved to HSE06's gap, without excitons, local fields, phonons or spin–orbit coupling", "program": "dft", "known_error": "We have no test on magnets, and in our tests on 54 other crystals with direct gaps over 1.2 eV, it missed the refractive index measured below the gap by 3% on average."}, "notes": ["In a magnet one shift for all transitions is crude, and those within an ion's own shell, which colour many such crystals, are missing.", "The onsets share the error of HSE06's gap. In our tests on 44 magnetic insulators of 3d metals, HSE06 missed the measured gap, mostly an edge of absorption, by 0.7 eV on average, and was usually too wide.", "The remaining notes are on the crystal's structure and ground state.", "In our tests on oxides, the gap in r²SCAN with a U missed measured ones by 0.5 eV on average, and was about as often too wide as too narrow.", "r²SCAN+U can choose the wrong magnetic order, or give one to a crystal that really has none."], "values": {"refractive_index_at_long_wavelengths": 2.04, "electronic_permittivity": 4.18, "refractive_index_at_589_nm": 2.1, "refractive_index_at_589_nm_by_polarisation": {"nearly perpendicular to the bc plane": 2.02, "at 5° from c": 2.12, "along b": 2.15}, "birefringence_at_long_wavelengths": 0.122, "birefringence_at_589_nm": 0.133, "abbe_number": 28, "onset_of_direct_absorption_at_1_per_μm_eV": 3.75, "onset_above_band_gap_eV": 0.23, "onset_of_direct_absorption_at_10_per_μm_eV": 5.12, "direct_absorption_at_589_nm_per_μm": 0, "efficiency_of_an_ideal_solar_cell_0.5_μm_thick_by_direct_absorption_percent": 0.5}, "structure": {"cell": {"a": 5.906, "b": 3.782, "c": 7.025, "beta": 105}, "sites": [["Fe", "2e", 0.1951, 0.25, 0.4459], ["As", "2e", 0.149, 0.25, 0.9036], ["O", "2e", 0.9578, 0.25, 0.08], ["O", "2e", 0.9614, 0.25, 0.6522], ["Cl", "2e", 0.5461, 0.25, 0.3154]], "relaxed_in": "r²SCAN+U (U = 2.5 eV on Fe)", "starting_structure": "a calculated one from the Alexandria database"}, "ground_state": {"method": "r²SCAN+U", "program": "dft", "energy_above_hull_meV_per_atom": 77, "magnetic_order": "antiferromagnetic"}, "notes_on_the_results": {"notes": ["Every transition is moved up by 0.74 eV, which makes the least direct gap 3.63 eV, as in HSE06. The band gap in HSE06 is 3.52 eV, and without phonons nothing is absorbed between the two.", "The transition across r²SCAN+U's least direct gap is weak: its Kane energy 2|p|²/m is 0.02 eV, as a mean over polarisations. The first transition at that point whose mean Kane energy is 1 eV or more lies 2.40 eV higher.", "Some polarisation reaches 1 per μm at 3.67 eV, and at 4.07 eV all of them do, a spread of 0.40 eV. The first polarisation lies at 21° from c and the last at 24° from b, 69° apart.", "Up to 11 eV, the mean ε₂, smoothed by 0.1 eV, has a peak of 6.0 at 7.8 eV."]}, "run_times": {"this_property": ["HSE06 single point with band energies (20 atoms, 24 k-points, bands at 6 k-points, spin-polarised): 2.5 min on 16 vCPUs (Intel Xeon).", "r²SCAN+U single point with independent-particle optics (20 atoms, 144 k-points, 72-point k-mesh for the optics, 184 bands, k·p interpolation between the k-points, spin-polarised): 2.6 min on 16 vCPUs (Intel Xeon).", "r²SCAN+U single point with independent-particle optics (20 atoms, 144 k-points, 1 k-point for the optics, 53 empty bands, spin-polarised): 2.5 min on 16 vCPUs (Intel Xeon).", "Together these used 2.0 vCPU-hours."]}}